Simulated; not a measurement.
{"formula": "Y3FeSi3", "space_group": "C2/m", "property": "magnetic moments under pressure", "method": {"name": "r²SCAN, from cells of slightly less and more volume with the shape and atoms relaxed, at 0 K", "program": "dft", "known_error": "In our tests of r²SCAN on three strongly magnetic metals, the net moment's fall with pressure was within 12% of the measured one in two of them, but three times too small in YFe₂, and in 29 crystals whose d ln m/d ln V was 1 or more, another meta-GGA found no magnetic order in half, and typically differed by a factor of two in the rest."}, "notes": ["The remaining notes are on the crystal's structure and ground state.", "r²SCAN puts the magnetic metals Cr, Fe and Co too low in energy beside many of their compounds, so one that has been made can seem unstable, most of all where that element is among its competing phases.", "r²SCAN can give a metal moments that are too large, or that the real one lacks, and can choose the wrong order."], "caution": "The crystal's structure or ground state is in some doubt; see the notes after the results.", "values": {"log_moment_slope_with_log_volume": 0.91, "hydrostatic_bulk_modulus_GPa": 91.8}, "structure": {"cell": {"a": 10.549, "b": 4.2, "c": 13.608, "beta": 110.87}, "sites": [["Y", "4i", 0.0253, 0, 0.3787], ["Y", "4i", 0.1021, 0, 0.9212], ["Y", "4i", 0.2471, 0, 0.2273], ["Fe", "4i", 0.2553, 0, 0.59], ["Si", "4i", 0.359, 0, 0.4565], ["Si", "4i", 0.3877, 0, 0.9245], ["Si", "4i", 0.4499, 0, 0.7628]], "relaxed_in": "r²SCAN", "starting_structure": "a calculated one from the Alexandria database"}, "ground_state": {"method": "r²SCAN", "program": "dft", "energy_above_hull_meV_per_atom": 18, "magnetic_order": "antiferromagnetic"}, "notes_on_the_results": {"notes": ["With 2% less and more volume (steps of 0.02 in ln V), and the shape and atoms relaxed, in the same magnetic order, the pressure changes by +1.91 and −1.76 GPa, which is a bulk modulus of 91.8 GPa. Each 1% of volume changes a by 0.38%, b by 0.29% and c by 0.32%, and the angles too.", "The integral of the spin density's size, which is 0.47 μB per atom, changes by −1.91% when squeezed and by +1.71% when stretched, so d ln m/d ln V is 0.91.", "The remaining notes are on the crystal's structure and ground state.", "In its magnetic order, a distortion shifts atoms by up to 0.02 Å, which is averaged out in the structure that is given."]}, "run_times": {"this_property": ["r²SCAN relaxation in a fixed cell, 9 runs (28 atoms, 162 k-points, spin-polarised): from 2.3 min (3 steps) to 5.7 min (5 steps) on 16 vCPUs (AMD EPYC), summing to 35 min."]}}